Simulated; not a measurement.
{"formula": "Cu3PSe2S2", "space_group": "Pmn2_1", "property": "point defect", "of": {"defect": "interstitial Cu"}, "method": {"name": "HSE06 supercell at one k-point, with the atoms held where r²SCAN left them after a search in PBEsol, and corrected for its size", "program": "VASP 6.6.1, with our DFT code for the band gap and the permittivities, and pydefect 0.10.1 for the correction"}, "notes": ["Charges from +3 to −1 were calculated, in a supercell of 64 atoms whose images lie 11.6 Å apart. There, at one mean-value k-point, away from Γ, VASP relaxed ten defect structures with PBEsol, and then, with r²SCAN, the best at each charge that the defect held. A relaxation stops, often at its first step in the second functional, once it is predicted to gain under 4 meV more in the first or 8 meV in the second, and that gain is counted. One that runs out of steps may have up to 50 meV left. The size correction (after Kumagai and Oba) uses a static permittivity of 11.4 to 11.8 by axis.", "Where Cu has a partly filled d or f shell, its levels are less sure, since its structures and spins come from semilocal functionals, and a hybrid too can misplace such a shell.", "Only its likeliest places were calculated, so a lower one may have been missed. Only the nearest neighbours are listed, so longer bonds may be left out.", "The remaining notes are on the crystal's structure and ground state.", "r²SCAN puts Cu's and Ag's filled d levels too high, so such a compound's gap is typically 0.6 to 1.1 eV too narrow, and can close."], "values": {"host_band_gap_eV": 1.57, "stable_charges": [1, -1], "transition_levels": [{"charges": "+1/-1", "above_valence_band_eV": 1.06, "below_conduction_band_eV": 0.51}]}, "structure": {"cell": {"a": 7.371, "b": 6.509, "c": 6.238}, "sites": [["Cu", "2a", 0, 0.1721, 0], ["Cu", "4b", 0.2476, 0.3406, 0.4621], ["P", "2a", 0, 0.8188, 0.492], ["Se", "2a", 0, 0.1435, 0.6127], ["Se", "2a", 0, 0.8241, 0.1311], ["S", "4b", 0.2348, 0.6623, 0.6016]], "relaxed_in": "r²SCAN", "starting_structure": "a calculated one from the Materials Project"}, "ground_state": {"method": "r²SCAN", "program": "our DFT code", "energy_above_hull_meV_per_atom": 19, "magnetic_order": "none"}, "notes_on_the_results": {"notes": ["VASP then ran HSE06 on three of the defect's structures and on the perfect cell, with the atoms held. Those are the states that were stable in r²SCAN or might become so, with any other spin that lay lowest in PBEsol but that neither of the two could hold, and the hybrid hasn't tested any other charge. The valence-band top is the perfect cell's highest level, moved by r²SCAN's step from its k-point to the true top, and the gap of 1.6 eV is HSE06's by our DFT code.", "As the Fermi level rises through the gap, the defect's charge goes from +1 to −1. (+1/−1) lies 1.06 eV above the valence-band top and 0.51 eV below the conduction-band bottom. It takes more than one electron at once (negative U), and there the charge 0 lies 0.13 eV higher.", "Counting from the valence-band top, the study from r²SCAN's energies, in the same gap, has (+1/0) at 0.86 eV; (0/−1) at 1.06 eV.", "At a charge of +1, it has 3 Se at 2.45 to 2.83 Å, 1 S at 2.47 Å, 3 Cu at 2.48 to 2.65 Å and 1 P at 2.56 Å. At a charge of −1, it has 1 S at 2.20 Å, 2 Se at 2.34 to 2.53 Å, 2 Cu at 2.48 to 2.65 Å and 1 P at 2.48 Å, and one S atom has moved 0.9 Å off its site."], "on_the_method": {"known_error": "This sort of defect wasn't checked systematically, but donors' levels deeper than 0.1 eV were 0.3 eV from measured ones on average, and anion vacancies' 0.5 eV."}}, "run_times": {"this_property": ["Our DFT code, r²SCAN single point (16 atoms, 36 k-points): 16 s on 4 vCPUs (Intel Xeon Platinum 8488C).", "Our DFT code, HSE06 single point with band energies (16 atoms, 54 k-points, bands at 3 k-points): 4.8 min on 16 vCPUs (Intel Xeon).", "Our DFT code, r²SCAN single point with band energies (16 atoms, 64 k-points, bands at 4 k-points): 5 s on 16 vCPUs (AMD EPYC).", "Our DFT code, r²SCAN DFPT Γ-point phonons, permittivity and Born charges with their ground state (16 atoms, 96 k-points, 504-point k-mesh for the density and further k-points of its own for the field's response): 4.5 min on 16 vCPUs (AMD EPYC).", "pydefect, finite-size charge corrections, 20 runs: 1 to 4 s each on 4 vCPUs, summing to 46 s.", "Its runs, timed or not, include those on the perfect crystal, and the semilocal search for the defect's structures."]}}